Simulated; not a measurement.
{"material": "Si₀.₁₂₅Ge₀.₈₁₂₅Sn₀.₀₆₂₅/AlAs on GaAs(110)", "family": "junctions between semiconductors of different families", "design": {"substrate": "GaAs", "face": "110", "first": "Si0.125Ge0.8125Sn0.0625", "second": "AlAs"}, "junction": "Si₀.₁₂₅Ge₀.₈₁₂₅Sn₀.₀₆₂₅/AlAs on GaAs(110)", "substrate": "GaAs", "face": "110", "method": "VASP. Each layer is strained to the substrate's lattice and relaxed in r²SCAN+rVV10. Its band edges are HSE06's, plus the shift that spin–orbit coupling gives the valence edge in r²SCAN. A superlattice of the two, relaxed in r²SCAN, lines them up. An alloy's conduction edge is the centre of its lowest unfolded valley. Its valence edge comes from the centre of its cell's three top levels, split again by the standard three-band formula, with its parents' calculated splitting under this strain and the cell's own strength of spin–orbit coupling.", "check_against_measurements": {"summary": "Against 14 measured junctions between families, the barrier for holes missed by 0.38 eV on average and by up to 0.75. Ten have germanium or its tin alloy as one side, six of them from one laboratory, and all ten steps came out too large in size. Only two join a III–V to a II–VI, and both came out about 0.2 eV too small. The other two, with silicon and copper chloride, came out 0.6 eV too small, and silicon-rich layers were left out of these rules after that was seen. Ten were measured on (001), where the offset depends on the interface's make-up, and all were calculated on (110). Barriers for electrons missed by 0.34 on average, their changes were no better than predicting none, and the gaps weren't scored.", "properties": {"barrier for holes": {"bar": "missed, with values 0.38 eV off on average against a bar of 0.34, though its error in a change is 0.17 where predicting no change has 0.49", "least_change_taken_as_resolved": "0.65 eV"}}, "failed": {"barrier for electrons": "an error in a change of 0.34 eV, against a bar of 0.17 and 0.33 for predicting no change"}}, "limits": "The atoms are at rest and the interfaces abrupt. Each layer is taken as coherent and uniform, whether or not it could be grown so. This method's gaps are mostly too small, by up to about 0.3 eV in cubic III–V compounds, 0.5 in cubic II–VI ones and 0.9 in ZnO, so it can close a narrow gap that is really open. Real interfaces between families mix and dope each other, which is left out. Against the centre of the top levels in cells of 256 atoms, in r²SCAN without spin–orbit coupling, an alloy's valence edge was mostly within 0.04 eV, but up to 0.12 too low in alloys of very unlike anions, whose highest, partly localised level lay up to 0.18 above it. The small cell also mixes the valleys, so the conduction edge can lie 0.3 eV above the cell's lowest level, and is then uncertain by about 0.1.", "definition": "A barrier is the step in energy that a carrier meets in passing from the first layer into the second, as the mean of the superlattice's two interfaces. For electrons it is the second layer's conduction edge less the first's, and for holes the first layer's valence edge less the second's.", "barriers_eV": {"HSE06": {"electrons": 0.01, "holes": 1.249}, "HSE06 with spin–orbit coupling": {"electrons": 0.01, "holes": 1.247}}, "alignment_as_calculated": "of type I, with both carriers in the first layer, though its smaller barrier is near enough to zero for the method's error to change the type", "first_layer": {"material": "Si0.125Ge0.8125Sn0.0625", "cell": "one special quasirandom structure of 32 atoms", "unstrained_a_by_Vegards_law_A": 5.678, "mean_strain_in_plane_percent": -0.48, "strain_along_growth_axis_percent": 0.24, "mean_tensile_stress_in_plane_GPa": -0.8, "mean_bond_lengths_A": {"Ge–Ge": 2.449, "Ge–Sn": 2.577, "Si–Ge": 2.402, "Si–Si": 2.394, "Si–Sn": 2.541}, "band_gap_eV": {"HSE06": 0.805, "HSE06 with spin–orbit coupling": 0.712}, "HSE06_valleys_above_conduction_edge_eV": {"L": [0.09, 0.07, 0.0, 0.0], "Δ": [0.18, 0.18, 0.1], "X": [0.29, 0.29, 0.22], "Γ": [0.24]}, "splitting_of_top_two_valence_bands_from_its_parents_under_this_strain_eV": 0.04, "small_cells_own_highest_level_above_the_valence_edge_eV": -0.006, "structure_before_relaxing": {"cell_A": [[7.992, 0.0, 0.0], [0.0, 11.302, 0.0], [0.0, 0.0, 8.053]], "symbols": ["Ge", "Ge", "Ge", "Ge", "Ge", "Sn", "Ge", "Ge", "Sn", "Ge", "Ge", "Ge", "Ge", "Si", "Ge", "Ge", "Ge", "Ge", "Ge", "Ge", "Ge", "Si", "Ge", "Ge", "Si", "Ge", "Ge", "Ge", "Ge", "Si", "Ge", "Ge"], "positions_A": [[0.0, 0.0, 1.007], [0.0, 1.413, 3.02], [1.998, 2.826, 3.02], [1.998, 4.238, 1.007], [0.0, 0.0, 5.033], [0.0, 1.413, 7.046], [1.998, 2.826, 7.046], [1.998, 4.238, 5.033], [0.0, 5.651, 1.007], [0.0, 7.064, 3.02], [1.998, 8.476, 3.02], [1.998, 9.889, 1.007], [0.0, 5.651, 5.033], [0.0, 7.064, 7.046], [1.998, 8.476, 7.046], [1.998, 9.889, 5.033], [3.996, 0.0, 1.007], [3.996, 1.413, 3.02], [5.994, 2.826, 3.02], [5.994, 4.238, 1.007], [3.996, 0.0, 5.033], [3.996, 1.413, 7.046], [5.994, 2.826, 7.046], [5.994, 4.238, 5.033], [3.996, 5.651, 1.007], [3.996, 7.064, 3.02], [5.994, 8.476, 3.02], [5.994, 9.889, 1.007], [3.996, 5.651, 5.033], [3.996, 7.064, 7.046], [5.994, 8.476, 7.046], [5.994, 9.889, 5.033]]}, "structure_after_relaxing": {"cell_A": [[7.992, 0.0, 0.0], [0.0, 11.302, 0.0], [0.0, 0.0, 8.049]], "symbols": ["Ge", "Ge", "Ge", "Ge", "Ge", "Sn", "Ge", "Ge", "Sn", "Ge", "Ge", "Ge", "Ge", "Si", "Ge", "Ge", "Ge", "Ge", "Ge", "Ge", "Ge", "Si", "Ge", "Ge", "Si", "Ge", "Ge", "Ge", "Ge", "Si", "Ge", "Ge"], "positions_A": [[-0.0, -0.08, 1.088], [-0.0, 1.408, 3.015], [2.021, 2.821, 3.03], [2.129, 4.213, 1.011], [0.0, -0.08, 4.95], [0.0, 1.416, 7.048], [2.128, 2.864, 7.032], [2.02, 4.267, 5.029], [-0.0, 5.667, 0.979], [0.0, 7.137, 3.105], [2.04, 8.479, 3.029], [2.018, 9.858, 1.009], [0.0, 5.677, 5.063], [-0.0, 7.137, 6.956], [2.017, 8.45, 7.029], [2.04, 9.875, 5.027], [3.996, 0.02, 0.975], [3.996, 1.385, 3.035], [5.971, 2.821, 3.03], [5.862, 4.213, 1.011], [3.996, 0.024, 5.064], [3.996, 1.399, 7.028], [5.863, 2.864, 7.032], [5.972, 4.267, 5.029], [3.996, 5.687, 0.992], [3.996, 7.033, 2.989], [5.952, 8.479, 3.029], [5.974, 9.858, 1.009], [3.996, 5.7, 5.042], [3.996, 7.04, 7.066], [5.975, 8.45, 7.029], [5.952, 9.875, 5.027]]}}, "second_layer": {"material": "AlAs", "cell": "four atoms", "unstrained_a_by_Vegards_law_A": 5.665, "mean_strain_in_plane_percent": -0.25, "strain_along_growth_axis_percent": 0.19, "mean_tensile_stress_in_plane_GPa": -0.4, "mean_bond_lengths_A": {"Al–As": 2.451}, "band_gap_eV": {"HSE06": 2.063, "HSE06 with spin–orbit coupling": 1.969}, "HSE06_valleys_above_conduction_edge_eV": {"X": [0.01, 0.01, -0.0], "Δ": [0.16, 0.16, 0.15], "L": [0.86, 0.86, 0.82, 0.82], "Γ": [0.85]}, "r2SCAN_splitting_of_top_two_valence_bands_eV": 0.02, "structure_before_relaxing": {"cell_A": [[3.996, 0.0, 0.0], [0.0, 5.651, 0.0], [0.0, 0.0, 4.012]], "symbols": ["Al", "As", "Al", "As"], "positions_A": [[0.0, 0.0, 1.003], [0.0, 1.413, 3.009], [1.998, 2.826, 3.009], [1.998, 4.238, 1.003]]}, "structure_after_relaxing": {"cell_A": [[3.996, 0.0, 0.0], [0.0, 5.651, 0.0], [0.0, 0.0, 4.013]], "symbols": ["Al", "As", "Al", "As"], "positions_A": [[-0.0, 0.001, 1.003], [0.0, 1.411, 3.01], [1.998, 2.827, 3.01], [1.998, 4.237, 1.003]]}}, "superlattice_before_relaxing": {"cell_A": [[7.992, 0.0, 0.0], [0.0, 11.302, 0.0], [0.0, 0.0, 32.152]], "symbols": ["Ge", "Ge", "Ge", "Ge", "Ge", "Sn", "Ge", "Ge", "Sn", "Ge", "Ge", "Ge", "Ge", "Si", "Ge", "Ge", "Ge", "Ge", "Ge", "Ge", "Ge", "Si", "Ge", "Ge", "Si", "Ge", "Ge", "Ge", "Ge", "Si", "Ge", "Ge", "Ge", "Ge", "Ge", "Ge", "Ge", "Sn", "Ge", "Ge", "Sn", "Ge", "Ge", "Ge", "Ge", "Si", "Ge", "Ge", "Ge", "Ge", "Ge", "Ge", "Ge", "Si", "Ge", "Ge", "Si", "Ge", "Ge", "Ge", "Ge", "Si", "Ge", "Ge", "Al", "As", "Al", "As", "Al", "As", "Al", "As", "Al", "As", "Al", "As", "Al", "As", "Al", "As", "Al", "As", "Al", "As", "Al", "As", "Al", "As", "Al", "As", "Al", "As", "Al", "As", "Al", "As", "Al", "As", "Al", "As", "Al", "As", "Al", "As", "Al", "As", "Al", "As", "Al", "As", "Al", "As", "Al", "As", "Al", "As", "Al", "As", "Al", "As", "Al", "As", "Al", "As", "Al", "As", "Al", "As"], "positions_A": [[-0.0, 11.222, 1.088], [7.992, 1.408, 3.015], [2.021, 2.821, 3.03], [2.129, 4.213, 1.011], [-0.0, 11.222, 4.95], [0.0, 1.416, 7.048], [2.128, 2.864, 7.032], [2.02, 4.267, 5.029], [-0.0, 5.667, 0.979], [0.0, 7.137, 3.105], [2.04, 8.479, 3.029], [2.018, 9.858, 1.009], [-0.0, 5.677, 5.063], [7.992, 7.137, 6.956], [2.017, 8.45, 7.029], [2.04, 9.875, 5.027], [3.996, 0.02, 0.975], [3.996, 1.385, 3.035], [5.971, 2.821, 3.03], [5.862, 4.213, 1.011], [3.996, 0.024, 5.064], [3.996, 1.399, 7.028], [5.863, 2.864, 7.032], [5.972, 4.267, 5.029], [3.996, 5.687, 0.992], [3.996, 7.033, 2.989], [5.952, 8.479, 3.029], [5.974, 9.858, 1.009], [3.996, 5.7, 5.042], [3.996, 7.04, 7.066], [5.975, 8.45, 7.029], [5.952, 9.875, 5.027], [-0.0, 11.222, 9.137], [7.992, 1.408, 11.064], [2.021, 2.821, 11.079], [2.129, 4.213, 9.06], [-0.0, 11.222, 12.999], [0.0, 1.416, 15.097], [2.128, 2.864, 15.081], [2.02, 4.267, 13.078], [-0.0, 5.667, 9.029], [0.0, 7.137, 11.154], [2.04, 8.479, 11.078], [2.018, 9.858, 9.058], [-0.0, 5.677, 13.112], [7.992, 7.137, 15.005], [2.017, 8.45, 15.078], [2.04, 9.875, 13.076], [3.996, 0.02, 9.024], [3.996, 1.385, 11.084], [5.971, 2.821, 11.079], [5.862, 4.213, 9.06], [3.996, 0.024, 13.113], [3.996, 1.399, 15.077], [5.863, 2.864, 15.081], [5.972, 4.267, 13.078], [3.996, 5.687, 9.041], [3.996, 7.033, 11.038], [5.952, 8.479, 11.078], [5.974, 9.858, 9.058], [3.996, 5.7, 13.091], [3.996, 7.04, 15.115], [5.975, 8.45, 15.078], [5.952, 9.875, 13.076], [0.0, 0.001, 17.102], [0.0, 1.411, 19.108], [1.998, 2.827, 19.108], [1.998, 4.237, 17.102], [0.0, 0.001, 21.115], [0.0, 1.411, 23.122], [1.998, 2.827, 23.122], [1.998, 4.237, 21.115], [0.0, 0.001, 25.128], [0.0, 1.411, 27.135], [1.998, 2.827, 27.135], [1.998, 4.237, 25.128], [0.0, 0.001, 29.142], [0.0, 1.411, 31.148], [1.998, 2.827, 31.148], [1.998, 4.237, 29.142], [0.0, 5.652, 17.102], [0.0, 7.062, 19.108], [1.998, 8.478, 19.108], [1.998, 9.888, 17.102], [0.0, 5.652, 21.115], [0.0, 7.062, 23.122], [1.998, 8.478, 23.122], [1.998, 9.888, 21.115], [0.0, 5.652, 25.128], [0.0, 7.062, 27.135], [1.998, 8.478, 27.135], [1.998, 9.888, 25.128], [0.0, 5.652, 29.142], [0.0, 7.062, 31.148], [1.998, 8.478, 31.148], [1.998, 9.888, 29.142], [3.996, 0.001, 17.102], [3.996, 1.411, 19.108], [5.994, 2.827, 19.108], [5.994, 4.237, 17.102], [3.996, 0.001, 21.115], [3.996, 1.411, 23.122], [5.994, 2.827, 23.122], [5.994, 4.237, 21.115], [3.996, 0.001, 25.128], [3.996, 1.411, 27.135], [5.994, 2.827, 27.135], [5.994, 4.237, 25.128], [3.996, 0.001, 29.142], [3.996, 1.411, 31.148], [5.994, 2.827, 31.148], [5.994, 4.237, 29.142], [3.996, 5.652, 17.102], [3.996, 7.062, 19.108], [5.994, 8.478, 19.108], [5.994, 9.888, 17.102], [3.996, 5.652, 21.115], [3.996, 7.062, 23.122], [5.994, 8.478, 23.122], [5.994, 9.888, 21.115], [3.996, 5.652, 25.128], [3.996, 7.062, 27.135], [5.994, 8.478, 27.135], [5.994, 9.888, 25.128], [3.996, 5.652, 29.142], [3.996, 7.062, 31.148], [5.994, 8.478, 31.148], [5.994, 9.888, 29.142]]}, "superlattice_after_relaxing": {"cell_A": [[7.992, 0.0, 0.0], [0.0, 11.302, 0.0], [0.0, 0.0, 32.152]], "symbols": ["Ge", "Ge", "Ge", "Ge", "Ge", "Sn", "Ge", "Ge", "Sn", "Ge", "Ge", "Ge", "Ge", "Si", "Ge", "Ge", "Ge", "Ge", "Ge", "Ge", "Ge", "Si", "Ge", "Ge", "Si", "Ge", "Ge", "Ge", "Ge", "Si", "Ge", "Ge", "Ge", "Ge", "Ge", "Ge", "Ge", "Sn", "Ge", "Ge", "Sn", "Ge", "Ge", "Ge", "Ge", "Si", "Ge", "Ge", "Ge", "Ge", "Ge", "Ge", "Ge", "Si", "Ge", "Ge", "Si", "Ge", "Ge", "Ge", "Ge", "Si", "Ge", "Ge", "Al", "As", "Al", "As", "Al", "As", "Al", "As", "Al", "As", "Al", "As", "Al", "As", "Al", "As", "Al", "As", "Al", "As", "Al", "As", "Al", "As", "Al", "As", "Al", "As", "Al", "As", "Al", "As", "Al", "As", "Al", "As", "Al", "As", "Al", "As", "Al", "As", "Al", "As", "Al", "As", "Al", "As", "Al", "As", "Al", "As", "Al", "As", "Al", "As", "Al", "As", "Al", "As", "Al", "As", "Al", "As"], "positions_A": [[0.0, 11.343, 1.039], [7.992, 1.521, 2.986], [2.019, 2.925, 3.057], [2.127, 4.201, 0.979], [-0.0, 11.299, 4.905], [-0.0, 1.506, 7.007], [2.131, 2.958, 7.04], [2.025, 4.369, 5.046], [0.0, 5.661, 1.05], [0.0, 7.234, 3.106], [2.031, 8.583, 3.025], [1.993, 9.92, 0.98], [-0.0, 5.772, 5.07], [7.992, 7.227, 6.968], [2.015, 8.541, 7.042], [2.041, 9.955, 5.035], [3.996, 0.021, 1.075], [3.996, 1.493, 3.058], [5.973, 2.925, 3.057], [5.864, 4.201, 0.979], [3.996, 0.108, 5.071], [3.996, 1.491, 7.031], [5.861, 2.958, 7.04], [5.967, 4.369, 5.046], [3.996, 5.663, 1.05], [3.996, 7.129, 2.965], [5.961, 8.583, 3.025], [5.999, 9.92, 0.98], [3.996, 5.809, 5.033], [3.996, 7.136, 7.059], [5.977, 8.541, 7.042], [5.951, 9.955, 5.035], [-0.0, 11.322, 9.111], [7.992, 1.506, 11.041], [2.026, 2.907, 11.087], [2.133, 4.301, 9.07], [-0.0, 11.334, 12.981], [-0.0, 1.415, 15.152], [2.091, 2.916, 15.042], [2.017, 4.368, 13.076], [-0.0, 5.756, 9.044], [-0.0, 7.235, 11.171], [2.042, 8.575, 11.09], [2.016, 9.952, 9.066], [-0.0, 5.774, 13.128], [7.992, 7.1, 15.122], [1.994, 8.463, 15.036], [2.026, 9.976, 13.091], [3.996, 0.109, 9.022], [3.996, 1.461, 11.085], [5.965, 2.907, 11.087], [5.859, 4.301, 9.07], [3.996, 0.128, 13.134], [3.996, 1.489, 15.114], [5.901, 2.916, 15.042], [5.975, 4.368, 13.076], [3.996, 5.779, 9.023], [3.996, 7.125, 11.011], [5.949, 8.575, 11.09], [5.976, 9.952, 9.066], [3.996, 5.797, 13.056], [3.996, 7.105, 15.079], [5.997, 8.463, 15.036], [5.965, 9.976, 13.091], [0.0, -0.15, 17.218], [0.0, 1.327, 19.166], [2.003, 2.738, 19.098], [2.016, 4.222, 17.125], [0.0, -0.077, 21.16], [0.0, 1.328, 23.156], [1.999, 2.739, 23.118], [1.995, 4.144, 21.11], [0.0, -0.088, 25.147], [-0.0, 1.328, 27.146], [1.996, 2.746, 27.12], [1.998, 4.154, 25.116], [-0.0, -0.094, 29.142], [0.0, 1.368, 31.122], [2.025, 2.76, 31.147], [1.997, 4.15, 29.125], [0.0, 5.633, 17.073], [0.0, 6.977, 19.127], [2.01, 8.371, 19.126], [2.032, 9.792, 17.124], [0.0, 5.563, 21.118], [0.0, 6.98, 23.112], [2.0, 8.393, 23.113], [1.997, 9.81, 21.112], [0.0, 5.565, 25.106], [-0.0, 6.973, 27.102], [1.997, 8.386, 27.113], [2.0, 9.802, 25.117], [0.0, 5.563, 29.1], [-0.0, 7.084, 31.011], [2.014, 8.454, 31.146], [2.005, 9.803, 29.103], [3.996, -0.018, 17.056], [3.996, 1.322, 19.113], [5.989, 2.738, 19.098], [5.976, 4.222, 17.125], [3.996, -0.082, 21.12], [3.996, 1.325, 23.123], [5.993, 2.739, 23.118], [5.997, 4.144, 21.11], [3.996, -0.082, 25.127], [3.996, 1.339, 27.127], [5.996, 2.746, 27.12], [5.993, 4.154, 25.116], [3.996, -0.098, 29.11], [3.996, 1.31, 31.114], [5.967, 2.76, 31.147], [5.995, 4.15, 29.125], [3.996, 5.666, 17.074], [3.996, 6.964, 19.153], [5.982, 8.371, 19.126], [5.96, 9.792, 17.124], [3.996, 5.55, 21.139], [3.996, 6.974, 23.136], [5.992, 8.393, 23.113], [5.995, 9.81, 21.112], [3.996, 5.568, 25.143], [3.996, 6.974, 27.156], [5.994, 8.386, 27.113], [5.992, 9.802, 25.117], [3.996, 5.555, 29.16], [3.996, 6.978, 31.187], [5.978, 8.454, 31.146], [5.987, 9.803, 29.103]]}, "run_times": ["r²SCAN+rVV10 relaxation of a strained layer in VASP, 2 runs (4 to 32 atoms): 49 to 1,630 s each on 16 vCPUs (Intel Xeon).", "r²SCAN and HSE06 levels of a strained layer in VASP, 2 runs (4 to 32 atoms): 58 to 3,229 s each on 16 vCPUs (AMD EPYC, Intel Xeon).", "r²SCAN levels of a strained layer, without and with spin–orbit coupling, in VASP, 2 runs (4 to 32 atoms): 23 to 1,107 s each on 16 vCPUs (AMD EPYC).", "r²SCAN relaxation of the superlattice in VASP (128 atoms): 1,334 s on 60 vCPUs (Intel Xeon)."]}